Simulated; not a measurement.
{"formula": "Sr3Al2Ge2", "space_group": "Immm", "property": "surface energy and work function", "of": {"face": "(0 1 1)", "termination": "half a plane of Sr, with Sr at 0.87 Å and Ge at 1.70 Å beneath it as cut"}, "method": {"name": "r²SCAN on a slab", "program": "dft", "known_error": "In our r²SCAN tests, work functions were 0.2 eV too low on average and up to 0.7 (37 faces of 16 crystals), and five elements' mean surface energies within 21% of measurement; compounds' are untested."}, "notes": ["The surface stress is rough: in our test on one face of a metal, it went from 0.8 to 1.9 N/m with the mesh and the thickness.", "The cut leaves half of one plane on each side, and a face that ends in a whole plane can have very different values.", "The slab is bare and stoichiometric. A learned potential (PET-OMat) chose its cut and starting positions, from which r²SCAN relaxed it. A reconstruction may have been missed, and no other thickness was tried."], "structure": {"cell": {"a": 4.234, "b": 4.87, "c": 19.234}, "sites": [["Sr", "2a", 0, 0, 0], ["Sr", "4j", 0.5, 0, 0.1844], ["Al", "4i", 0, 0, 0.4336], ["Ge", "4j", 0.5, 0, 0.3595]], "relaxed_in": "r²SCAN", "starting_structure": "a calculated one from the Materials Project", "slab": {"atoms": 42, "thickness_A": 14.2, "surface_cell": {"a": 4.23, "b": 19.84, "gamma": 90.0}}}, "values": {"surface_energy_J_per_m2": 0.89, "work_function_eV": 2.67, "tensile_surface_stress_averaged_over_directions_N_per_m": 0.4, "outer_atoms_move_out_from_slab_middle_A": {"Sr": -0.18}}, "ground_state": {"method": "r²SCAN", "program": "dft", "energy_above_hull_meV_per_atom": 0, "magnetic_order": "none"}, "notes_on_the_results": {"notes": ["The cut breaks 14.3 Sr–Al (3.33 to 3.47 Å), 14.3 Sr–Ge (3.34 to 3.64 Å) and 9.5 Sr–Sr (4.10 to 4.13 Å) bonds per nm², for the two new faces together.", "Another cut of this face gives 0.89 J/m², as the mean of its two sides."]}, "run_times": {"this_property": ["The learned potential PET-OMat, first guess at the structure, which DFT may not use (7 atoms): 9 s on 4 vCPUs (Intel Xeon).", "The learned potential PET-OMat, screening and relaxations of candidate slabs, 3 runs (at most 112 atoms): from 28 s (1 face) to 1.9 min (13 faces) on 16 vCPUs (AMD EPYC), summing to 3.2 min.", "r²SCAN relaxation in a fixed cell (14 atoms, 72 k-points, cell with vacuum, 4 steps): 38 s on 4 vCPUs (AMD EPYC 9R45).", "r²SCAN relaxation in a fixed cell, 3 runs (cell with vacuum): from 58 s (28 atoms, 27 k-points, 6 steps) to 2.9 min (42 atoms, 18 k-points, 5 steps) on 16 vCPUs, summing to 5.2 min.", "r²SCAN single point, 2 runs: 75 s (14 atoms, 156 k-points, cell with vacuum) and 2.0 min (7 atoms, 1,092 k-points) on 4 vCPUs (Intel Xeon).", "r²SCAN single point, 6 runs: from 27 s (7 atoms, 1,092 k-points) to 2.4 min (21 atoms, 78 k-points, cell with vacuum) on 16 vCPUs, summing to 5.8 min.", "Together these used 4.0 vCPU-hours.", "These runs were for 4 cuts of its faces together."]}}